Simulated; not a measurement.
{"formula": "GeS2", "space_group": "Ibam", "property": "spin–orbit splittings at the band edges", "method": {"name": "r²SCAN with spin–orbit coupling", "program": "dft", "known_error": "In our tests on 11 semiconductors with no atom heavier than tellurium, r²SCAN's split-off energies were typically 5% under the measured ones (in Carrier and Wei, arXiv:cond-mat/0403409), while its gaps are usually too narrow, and its spin splittings have had only one test against measurement (Sakano et al., arXiv:1205.3005)."}, "notes": ["The bands, and so the gap, were made self-consistent with spin–orbit coupling, with no atom moved.", "The crystal has an inversion, which with time reversal keeps every level twofold, so no band's spins are split.", "Coordinates of k are in the reciprocal axes of the conventional cell.", "The remaining notes are on the crystal's structure and ground state.", "The gap in r²SCAN+rVV10 is typically 20 to 30% too narrow, by our tests."], "caution": "The crystal's structure or ground state is in some doubt; see the notes after the results.", "values": {"r²SCAN_gap_without_the_coupling_eV": 2.2, "r²SCAN_gap_with_the_coupling_eV": 2.2, "valence_top_at": "near k = (0.64, 0, 0)", "conduction_bottom_at": "zone-boundary point k = (0, 1, 0)", "valence_spin_splitting_meV": 0, "valence_spin_splitting_coefficient_α_eV_Å": 0, "conduction_spin_splitting_meV": 0, "conduction_spin_splitting_coefficient_α_eV_Å": 0}, "measured": ["Measured on GeS2 (phase not stated): band gap 3.4 eV.", "Measured on GeS2 (amorphous): optical gap 3.07 eV."], "structure": {"cell": {"a": 5.999, "b": 8.789, "c": 5.859}, "sites": [["Ge", "4a", 0, 0, 0.25], ["S", "8j", 0.2075, 0.1283, 0]], "relaxed_in": "r²SCAN+rVV10", "starting_structure": "a calculated one from the Alexandria database"}, "ground_state": {"method": "r²SCAN+rVV10", "program": "dft", "energy_above_hull_meV_per_atom": 39, "magnetic_order": "none"}, "notes_on_the_results": {"notes": ["Without the coupling, neither edge is a threefold level that lies clear of the other bands, so no split-off energy is given.", "The remaining notes are on the crystal's structure and ground state.", "The crystal lies 39 meV per atom above another structure of this formula, a measured one (COD 1528803) in space group I-42d, whose strongest bonds, judged by their lengths, form a three-dimensional network."]}, "run_times": {"this_property": ["r²SCAN single point, 2 runs (6 atoms): 5 s (72 k-points) and 6 s (245 k-points) on 4 vCPUs (AMD EPYC).", "r²SCAN single point with band energies, 3 runs (6 atoms, 72 k-points): from 6 s (bands at 8 k-points) to 10 s (bands at 94 k-points) on 4 vCPUs (AMD EPYC), summing to 23 s.", "r²SCAN+SOC single point with band energies (6 atoms, 72 k-points, with a search for the band edges over many further k-points): 7 s on 16 vCPUs (AMD EPYC).", "Together these used 4.1 vCPU-minutes."]}}